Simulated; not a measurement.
{"subject": "Diffusion of one Pt adatom on bare anatase TiO₂(101)", "series": ["Adatoms on bare anatase TiO₂(101), in which the adatom changes", "Pt adatoms on bare faces of compounds and semiconductors, in which the substrate changes"], "substrate": "The cell has Ti₄₈O₉₆ and one adatom, in 11.33 × 10.25 Å at 90°, and is 28.3 Å high. The slab was cut from the bulk crystal, with 4 corrugated layers, of which the lowest is held. Its back is bare. Its lattice constants are r²SCAN+rVV10's. The clean slab was relaxed in each semilocal method, also from one random shake, which found nothing lower by over 0.02 eV.", "method": {"r²SCAN+rVV10": "Plane-wave PAW in the DFT code, with a cutoff of 570 eV (the middle of a smooth one), 2 × 2 k-points shifted off Γ, Gaussian smearing of 0.01 eV extrapolated to zero, and a dipole correction. Spin is collinear, with a free moment. Each site and saddle is converged to 0.03 eV/Å on DFT's own forces, and each saddle's DFT curvature along its path is negative or nearly zero, unless a doubt says otherwise. Forces had an SCF tolerance of 1e-6 eV an atom, which is looser than the default. Each energy had the default, and the program's search for lower electronic states.", "rev-vdW-DF2": "Converged in the same way in the same cell, with a cutoff of 510 eV. Its points began at r²SCAN+rVV10's, and it had no search of its own for other sites or paths.", "PBEsol": "Converged in the same way in the same cell, with a cutoff of 510 eV. r²SCAN+rVV10's points didn't give its barriers, so it had a search of its own, from those paths.", "HSE06+D3(BJ)": "Single points on r²SCAN+rVV10's structures, at 510 eV, with the search for lower electronic states. D3 has its published weights, under which its coefficients can jump along a path, so the barriers are HSE06's without it. Only each route's highest saddle was repeated.", "search": "The learned potential PET-MAD-S v1.6.0, corrected to this case's 131 r²SCAN+rVV10 points, proposed the structures. From 14 unlike places it found 4 sites and traced 9 paths between sites. Exchange with the surface's atoms isn't covered. Every energy here is DFT's, but which sites a saddle joins, and the stability of each point in other directions, rest on that corrected potential. Further rounds let routes stop at minima beneath the surface that lie above the lowest site, but DFT converged no lower route, so the sites and routes are the earlier rounds'.", "left_out": "The energies have no zero-point or thermal part, and no spin–orbit coupling. The cell is neutral, and the surface has no defects but those named."}, "known_errors": ["Against 87 measured barriers on flat faces, mostly of metals, r²SCAN+rVV10's median error is 26% (0.08 eV), more often too high than too low, which misses our mark of 20%. Between cases that share an adatom or a substrate and differ by over 0.1 eV, it has the right order in 169 of 186 pairs, with a mean error of 47% of the mean difference. The measurements have errors too, and those of different laboratories sometimes differ severalfold. Only 9 of them aren't on metals (Ge(001), Si(001), TiO2(110), graphene), and there the median error is 31% (0.09 eV), or 26% in PBEsol.", "Against 26 measured adsorption energies of metal atoms, nearly all on metals, r²SCAN+rVV10's median error is 26% (0.53 eV; always guessing the measured median gives 15%), and it binds too strongly in 21. That misses our mark of 10%.", "A harder search from other starts, begun on another potential, was made for 19 random cases of this sort (4 slower ones, on the less symmetric faces above all, had not ended, and may do worse). It changed 1 of 18 barriers by over 0.03 eV (+0.12 eV), and 3 more had a value in only one of the searches. Rearranged structures are only met by chance, and it met one over 0.1 eV below the usual search's lowest in 4 of those cases. In one its lowest site was 0.1 eV (3%) lower.", "Thicker or wider slabs of this sort weren't tried with an adatom."], "meanings": "An adsorption energy is from the clean slab and the free atom, and is negative where the atom binds. A barrier for hopping is the highest saddle on the lowest route that was found from the adatom's lowest site to a copy of it, less that site's energy. A structure counts as rearranged, and not as a site, if an atom of the slab has left its place, or if the adatom lies over 2 Å below where it would touch the slab from above (by covalent radii).", "doubts": ["Some of these results are doubtful; see the notes after them."], "energies_eV": {"barrier for hopping, in the easiest direction": {"r²SCAN+rVV10": 1.057, "rev-vdW-DF2": 1.054, "PBEsol": 0.989, "HSE06": 0.7}, "barrier for hopping, in any other direction": {"r²SCAN+rVV10": 1.361, "rev-vdW-DF2": 1.357, "PBEsol": 1.564, "HSE06": 0.932}, "adsorption energy": {"r²SCAN+rVV10": -3.082, "rev-vdW-DF2": -3.08, "PBEsol": -3.602, "HSE06+D3(BJ)": -2.567}}, "agreement_between_methods": ["The barrier for hopping spans 0.357 eV among these 4 methods, or 38% of their mean size.", "The adsorption energy spans 1.035 eV among these 4 methods, or 34% of their mean size.", "They agree on the sign of each energy that more than one of them gives."], "rates_per_second": {"about": "At 25, 100, 250 and 400 °C, for crossing one copy of that saddle from the site that its barrier counts from, by transition-state theory with no tunnelling or recrossing. Every method takes r²SCAN+rVV10's prefactors, which treat the adatom alone, on a held slab, as a quantum harmonic oscillator. The prefactors haven't been checked against measurements, and an error of 0.1 eV in a barrier changes a rate 49-fold at 25 °C and 5.6-fold at 400 °C.", "hopping, in the easiest direction": {"prefactor": "6.6e12, 6.6e12, 6.5e12, 6.5e12 (from vibrations of 3.5, 3.7 and 5.4 THz at the site, and 2.0 and 5.3 THz across the saddle)", "r²SCAN+rVV10": "9.0e-6, 3.5e-2, 4.3e2, 7.9e4", "rev-vdW-DF2": "1.0e-5, 3.8e-2, 4.6e2, 8.4e4", "PBEsol": "1.3e-4, 2.9e-1, 1.9e3, 2.6e5", "HSE06": "9.8e0, 2.3e3, 1.2e6, 3.7e7", "fastest_over_slowest": "1.1e6, 6.6e4, 2.7e3, 4.7e2"}, "hopping, in any other direction": {"prefactor": "1.8e13, 1.7e13, 1.7e13, 1.7e13 (from vibrations of 3.5, 3.7 and 5.4 THz at the site, and 1.2 and 3.6 THz across the saddle)", "r²SCAN+rVV10": "1.7e-10, 7.2e-6, 1.3e0, 1.1e3", "rev-vdW-DF2": "2.0e-10, 8.1e-6, 1.4e0, 1.2e3", "PBEsol": "6.4e-14, 1.3e-8, 1.5e-2, 3.3e1", "HSE06": "3.1e-3, 4.5e0, 1.8e4, 1.8e6", "fastest_over_slowest": "4.8e10, 3.4e8, 1.2e6, 5.4e4"}}, "routes_in_r²SCAN+rVV10": {"barrier for hopping, in the easiest direction": "The route runs along [010]. On the corrected potential the route has 2 moves, of 2.6 and 2.6 Å, and advances by (3.8, 0.0) Å.", "barrier for hopping, in any other direction": "The route runs across [010]. On the corrected potential the route has 4 moves, of 2.6, 2.5, 1.2 and 2.4 Å, and advances by (-1.9, -5.1) Å."}, "sites_and_saddles_in_r²SCAN+rVV10": {"lowest site": {"nearest_neighbours_A": "2 O at 2.01, 1 O at 2.56, 1 O at 2.66, 2 Ti at 2.73, 2 Ti at 2.76", "height_over_the_clean_slab's_outermost_atom_A": 0.26, "most_displaced_atom_of_the_slab": "O, by 0.50 Å", "adatom's_Bader_charge_e": 0.11, "adatom's_Hirshfeld_moment_muB": 0.0, "highest_filled_and_lowest_empty_level_at_the_sampled_k_points_from_the_vacuum_eV": {"r²SCAN+rVV10": [-6.29, -4.81], "HSE06+D3(BJ)": [-6.62, -4.39]}, "atoms_around_the_adatom_A": "Pt 0.00 0.00 0.00; O -2.01 -0.06 -0.13; O 2.01 -0.06 -0.13; O 0.00 -2.41 -0.87; O 0.00 1.65 -2.09; Ti -1.84 1.09 -1.70; Ti 1.84 1.09 -1.70; Ti -1.84 -1.74 -1.09; Ti 1.85 -1.74 -1.09; O -1.83 -0.80 -2.58; O 1.83 -0.80 -2.58; O -1.86 2.86 -0.88; O 1.87 2.86 -0.88; Ti 0.00 3.38 -1.15"}, "saddle of the hop in the easiest direction": {"energy_over_the_lowest_site_eV": 1.057, "nearest_neighbours_A": "1 O at 1.92, 1 Ti at 2.49", "height_over_the_clean_slab's_outermost_atom_A": 1.19, "most_displaced_atom_of_the_slab": "O, by 0.55 Å", "adatom's_Bader_charge_e": 0.09, "adatom's_Hirshfeld_moment_muB": 0.0, "highest_filled_and_lowest_empty_level_at_the_sampled_k_points_from_the_vacuum_eV": {"r²SCAN+rVV10": [-5.72, -4.59], "HSE06+D3(BJ)": [-6.21, -4.16]}, "adatom's_rough_share_of_the_motion_along_the_path": 0.87, "atoms_around_the_adatom_A": "Pt 0.00 0.00 0.00; O -1.45 0.53 -1.15; Ti -0.91 -1.23 -1.96; O 1.03 -1.77 -1.92; O 2.80 0.34 -1.18; Ti -0.99 1.62 -2.63; O 0.93 1.93 -2.55; O -0.83 -0.23 -3.47; Ti 2.89 -1.25 -2.10; O -2.83 -1.74 -1.83; O -0.96 3.42 -1.84; Ti 2.81 1.55 -2.59; O -0.92 -3.13 -2.56"}, "saddle of the hop in another direction": {"energy_over_the_lowest_site_eV": 1.361, "nearest_neighbours_A": "1 O at 2.12, 1 O at 2.40, 1 Ti at 2.43", "height_over_the_clean_slab's_outermost_atom_A": 1.22, "most_displaced_atom_of_the_slab": "O, by 0.15 Å", "adatom's_Bader_charge_e": 0.14, "adatom's_Hirshfeld_moment_muB": -0.03, "highest_filled_and_lowest_empty_level_at_the_sampled_k_points_from_the_vacuum_eV": {"r²SCAN+rVV10": [-5.68, -4.56], "HSE06+D3(BJ)": [-5.97, -4.06]}, "adatom's_rough_share_of_the_motion_along_the_path": 0.77, "atoms_around_the_adatom_A": "Pt 0.00 0.00 0.00; O 0.69 -0.55 -1.92; O -1.35 1.62 -1.15; Ti -1.35 -0.12 -2.01; O 2.56 1.54 -1.21; Ti 2.58 -0.06 -2.09; O -1.26 -2.01 -2.62; Ti 0.65 -2.43 -2.65; O -3.19 -0.59 -1.85; O 0.64 -3.60 -1.23; O -1.24 0.92 -3.54; Ti -1.26 2.70 -2.60; O 0.64 3.08 -2.58; O 2.53 -2.04 -2.63"}, "other site 1": {"energy_over_the_lowest_site_eV": 0.81, "nearest_neighbours_A": "1 O at 1.95, 1 Ti at 2.66, 1 O at 2.78, 2 Ti at 2.80", "height_over_the_clean_slab's_outermost_atom_A": 0.87, "most_displaced_atom_of_the_slab": "O, by 0.36 Å", "adatom's_Bader_charge_e": 0.03, "adatom's_Hirshfeld_moment_muB": 0.0, "highest_filled_and_lowest_empty_level_at_the_sampled_k_points_from_the_vacuum_eV": {"r²SCAN+rVV10": [-6.06, -4.37]}, "atoms_around_the_adatom_A": "Pt 0.00 0.00 0.00; O 0.00 0.64 -1.84; Ti 0.00 -1.41 -2.26; O 0.00 -2.66 -0.82; Ti 1.98 0.99 -1.71; Ti -1.99 0.99 -1.71; O 1.89 -1.00 -2.25; O -1.89 -1.00 -2.25; O 1.94 2.59 -0.86; O -1.95 2.59 -0.86; O 3.81 0.44 -1.50; O -3.81 0.44 -1.50"}, "other site 2": {"energy_over_the_lowest_site_eV": 0.838, "nearest_neighbours_A": "1 O at 1.90, 1 Ti at 2.46", "height_over_the_clean_slab's_outermost_atom_A": 1.59, "most_displaced_atom_of_the_slab": "O, by 0.21 Å", "adatom's_Bader_charge_e": 0.11, "adatom's_Hirshfeld_moment_muB": 0.0, "highest_filled_and_lowest_empty_level_at_the_sampled_k_points_from_the_vacuum_eV": {"r²SCAN+rVV10": [-5.94, -4.33]}, "atoms_around_the_adatom_A": "Pt 0.00 0.00 0.00; O 0.00 1.21 -1.47; Ti 0.00 -0.66 -2.37; O 1.92 -1.06 -2.30; O -1.92 -1.06 -2.30; Ti 0.00 2.21 -3.01; O 0.00 -2.49 -2.98; O 0.00 0.44 -3.88"}}, "in_the_other_searches": {"PBEsol": {"lowest site": {"nearest_neighbours_A": "2 O at 2.00, 1 O at 2.55, 1 O at 2.64, 2 Ti at 2.72, 2 Ti at 2.74", "size_of_the_adatom's_moment_muB": 0.0}, "saddle of the easiest hop": {"nearest_neighbours_A": "1 O at 1.94, 1 O at 2.28, 1 Ti at 2.43, 1 Ti at 2.57", "size_of_the_adatom's_moment_muB": 0.0}}}, "clean_surface": {"band_edges_on_a_Γ_centred_2x2_mesh_from_the_vacuum_eV": {"r²SCAN+rVV10": [-7.74, -4.99], "HSE06+D3(BJ)": [-8.47, -4.58]}, "the_same_at_the_k_points_of_the_adatom's_runs,_which_can_miss_the_edges": {"r²SCAN+rVV10": [-7.77, -4.86], "HSE06+D3(BJ)": [-8.5, -4.44]}}, "free_atom": {"moment_muB": {"r²SCAN+rVV10": 2.0, "rev-vdW-DF2": 2.0, "PBEsol": 2.0, "HSE06+D3(BJ)": 2.0}, "has_fractional_occupations_in": ["rev-vdW-DF2", "PBEsol"]}, "notes_on_the_results": {"doubts": ["r²SCAN+rVV10 converged on a lower saddle than the one given, which the search's last paths don't include, so it may have missed a lower route.", "At the lowest site the atom lies within the top layers, with six or more of their atoms around it, so it is no ordinary adatom."]}, "run_times": ["r²SCAN+rVV10 relaxation of a clean slab (144 atoms): 575 s on 16 vCPUs (Intel Xeon).", "search for sites and paths on the learned potential PET-MAD-S v1.6.0 (145 atoms): 941 s on 16 vCPUs (Intel Xeon).", "r²SCAN+rVV10 single points that steer the search in the DFT code, 10 runs (145 atoms): 339 to 3,030 s each on 16 vCPUs (AMD EPYC, AMD EPYC 9755, Intel Xeon).", "search for sites and paths on the learned potential PET-MAD-S v1.6.0, corrected to the DFT points so far, 21 runs (145 atoms): 1,839 to 9,147 s each on 16 vCPUs (AMD EPYC, Intel Xeon).", "r²SCAN+rVV10 points that settle a minimum, and its search for lower states, in the DFT code, 3 runs (145 atoms): 857 to 1,609 s each on 16 vCPUs (AMD EPYC, Intel Xeon).", "r²SCAN+rVV10 points that settle a saddle, and its search for lower states, in the DFT code, 5 runs (145 atoms): 1,025 to 3,374 s each on 16 vCPUs (AMD EPYC).", "r²SCAN+rVV10 single points that steer the search in the DFT code, 7 runs (145 atoms): 16 to 33 s each on one H100.", "r²SCAN+rVV10 points that settle a minimum, and its search for lower states, in the DFT code, 3 runs (145 atoms): 62 to 103 s each on one H100.", "r²SCAN+rVV10 points that settle a saddle, and its search for lower states, in the DFT code, 10 runs (145 atoms): 72 to 166 s each on one H100.", "r²SCAN+rVV10 single point of a clean slab, with the search for lower states, in the DFT code (144 atoms): 631 s on 16 vCPUs (Intel Xeon).", "r²SCAN+rVV10 states of a free atom in the DFT code (1 atoms): 323 s on 8 vCPUs (AMD EPYC).", "r²SCAN+rVV10 single point of a clean slab, for its band edges, in the DFT code (144 atoms): 10 s on one H200.", "r²SCAN+rVV10 single points for the adatom's vibrations in the DFT code, 3 runs (145 atoms): 28 to 44 s each on one H100.", "rev-vdW-DF2 relaxation of a clean slab, 2 runs (144 atoms): 95 to 493 s each on 16 vCPUs (AMD EPYC 9755, Intel Xeon).", "rev-vdW-DF2 single point of a clean slab, with the search for lower states, in the DFT code (144 atoms): 409 s on 16 vCPUs (Intel Xeon).", "rev-vdW-DF2 states of a free atom in the DFT code (1 atoms): 52 s on 8 vCPUs (AMD EPYC).", "rev-vdW-DF2 points that settle a minimum, and its search for lower states, in the DFT code (145 atoms): 32 s on one H100.", "rev-vdW-DF2 points that settle a saddle, and its search for lower states, in the DFT code, 3 runs (145 atoms): 65 to 71 s each on one H100.", "PBEsol relaxation of a clean slab, 2 runs (144 atoms): 51 to 389 s each on 16 vCPUs (AMD EPYC 9755).", "PBEsol single point of a clean slab, with the search for lower states, in the DFT code (144 atoms): 182 s on 16 vCPUs (Intel Xeon 6975P-C).", "PBEsol states of a free atom in the DFT code (1 atoms): 22 s on 8 vCPUs (AMD EPYC).", "PBEsol points that settle a minimum, and its search for lower states, in the DFT code, 3 runs (145 atoms): 37 to 64 s each on one H100.", "PBEsol points that settle a saddle, and its search for lower states, in the DFT code, 9 runs (145 atoms): 61 to 189 s each on one H100.", "PBEsol single points that steer the search in the DFT code, 8 runs (145 atoms): 17 to 30 s each on one H100.", "HSE06+D3(BJ) single point of a clean slab, with the search for lower states, in the DFT code (144 atoms): 79 s on one H100.", "HSE06+D3(BJ) states of a free atom in the DFT code (1 atoms): 70 s on 8 vCPUs (AMD EPYC).", "HSE06+D3(BJ) single point of a clean slab, for its band edges, in the DFT code (144 atoms): 15 s on one H100.", "HSE06+D3(BJ) single points, with the search for lower states, in the DFT code (145 atoms): 237 s on one H100."]}